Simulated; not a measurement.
{"material": "amorphous SiO₂/largely crystalline HfO₂ with an oxide layer of In, at 3.6×10¹⁴ cations/cm²", "family": "thinner and thicker dipole layers between amorphous silica and largely crystalline hafnia", "design": {"dopant": "In", "codopant": null, "share": 50, "cations": 4}, "added_cations_1e14_per_cm2": {"In": 3.63}, "method": "Learned potentials made this structure. NEP89 quenched the two films, and PET-MAD relaxed them, and then, with every mass set to 25 u, melted the middle of the stack at 5000 K, held it at 3200 K for 4.5 ps, cooled it to 1400 K in 9 ps and then to 100 K, and relaxed it. r²SCAN at 500 eV (PAW, Γ point, dipole correction) then relaxed it for up to 12 steps, towards 0.12 eV/Å. Atoms tagged 0 stayed where the potentials put them, and those tagged 2 moved as one body. The undoped stacks' and crystalline oxides' values were calculated beforehand in the DFT code, with the same PAW files. A threshold shift is the vacuum step of a blank, which is the same stack with a layer of HfO₂, less this stack's. The blank's layer has as many cations as this one. What HSE06 adds to the blank is taken from a blank with eight. No cell was tested for whether bonds still join the silica to the hafnia.", "check_against_measurements": "At this dose the method failed its check. With La, Al and Y, mean shifts from the blank were 0.165 V off, where predicting no shift gives 0.166, though the three came out in the measured order. From the stack with no layer, which wasn't the check's zero, they were 0.05 V off. The measured values were interpolated or scaled from other doses, and the other elements and quantities are unchecked at this one. No measured shift was compared for In.", "limits": "There is no silicon channel, gate metal or fixed charge, and the layer was put at the interface by hand. The potentials have no explicit long-range electrostatics. PET-MAD's energies favour large dipoles more than r²SCAN's do, so it probably exaggerates differences between layers. The slab's free faces can set its gap. The melt's height is fixed by an assumed volume for each oxide, which the added thickness mostly repeats.", "note": "This is one small glass. Its step scatters from glass to glass by 0.6 to 1.2 V, depending on the layer, so only the mean of many is a prediction. A state's shares are as the DFT code divides it among the atoms, and another division would give other shares.", "zero_of_the_shifts": "The blank only adds HfO₂ to HfO₂, which should shift nothing, yet its vacuum step lies 0.21 ± 0.05 V from that of the stack with no layer, for an unknown cause. So the zero of these shifts is unsure by about that much, and those from the blank were mostly more negative than the measured ones. This layer's mean shift is negative from the blank and positive from the stack with no layer, so the calculation doesn't show which way it moves a threshold.", "threshold_shift_of_all_cells_V": {"mean": -0.152, "standard_error": 0.062, "cells": 127, "mean_from_the_stack_with_no_layer": 0.06}, "r2SCAN": {"vacuum_step_hafnia_less_silica_eV": -0.524, "slab_gap_eV": 2.305, "highest_filled_state_shares": {"O": 0.95, "Si": 0.0, "Hf": 0.05, "In": 0.0}, "lowest_empty_state_shares": {"O": 0.5, "Si": 0.05, "Hf": 0.0, "In": 0.44}, "threshold_shift_V": -1.091, "largest_force_left_eV_per_angstrom": 0.05, "dopants": {"In": {"effective_coordination_number": 4.0, "oxygen_bond_angstrom": 2.074, "share_of_its_oxygens_on_Si": 0.79, "share_of_its_oxygens_on_Hf": 0.21}}, "Si_O_Si_bridges": 42, "oxygens_on_one_Si": 12, "O_O_bonds": 0}, "structure_from_the_learned_potentials": {"cell_angstrom": [10.5, 10.5, 28.0], "elements": "O O Si O O O O Si O O O Si O O O Si O Si Si O O O O O O O Si O Si Si O O O Si O O Si O Si O Si O O O O Si O O Si O Si O O O O Si O O Si O O Si Si O O Si Si O Si Si O O O O Hf O O O O O O O O O Hf Hf O Hf Hf O O Hf O Hf O O O Hf O Hf Hf O O O O O O Hf Hf O O O Hf Hf O O Hf O Hf O O Hf O O O Hf O O O O Hf Hf O Hf O O O Hf O O O O Hf Hf In O O O O In In In O O", "tags": "1000100110000110010010110010011010101111100110011111001110000100111100112212111222122212111221121121212122212211121212112222122111122211211121211111111111", "positions_angstrom": [[6.373, 9.017, 10.008], [10.329, 9.98, 5.592], [3.38, 1.358, 6.295], [6.757, 5.049, 8.489], [0.684, 9.511, 10.124], [6.169, 8.656, 5.792], [4.841, 9.188, 7.974], [5.321, 1.18, 14.735], [3.784, 9.283, 10.615], [3.032, 5.545, 5.367], [8.821, 7.913, 5.668], [7.364, 7.682, 6.335], [7.902, 3.769, 6.52], [8.403, 7.465, 10.406], [2.878, 2.016, 10.405], [0.332, 0.782, 6.41], [10.494, 8.426, 7.7], [4.093, 2.06, 9.316], [10.331, 9.633, 8.789], [9.469, 2.91, 8.516], [9.036, 4.971, 10.474], [4.723, 3.605, 9.116], [5.887, 4.835, 11.096], [7.327, 3.024, 9.9], [10.488, 4.592, 6.812], [1.016, 7.548, 5.401], [8.926, 3.413, 9.968], [3.54, 8.05, 6.029], [9.413, 3.357, 6.955], [3.137, 8.233, 11.858], [8.64, 9.587, 13.168], [0.295, 0.471, 8.014], [9.596, 2.575, 11.192], [10.304, 8.426, 6.07], [2.732, 6.898, 11.142], [1.853, 0.997, 5.975], [7.293, 10.37, 12.849], [4.067, 8.008, 13.167], [4.097, 3.772, 13.715], [7.643, 6.069, 12.52], [8.598, 2.26, 12.472], [9.912, 2.078, 6.088], [6.963, 6.157, 6.032], [7.616, 3.521, 12.782], [1.092, 4.7, 9.366], [3.625, 4.202, 6.133], [1.872, 6.428, 7.532], [4.805, 2.276, 13.661], [7.755, 8.485, 9.369], [5.113, 0.824, 9.69], [6.177, 4.132, 9.681], [7.604, 1.09, 11.869], [3.558, 1.579, 7.902], [3.666, 2.724, 5.443], [5.432, 4.78, 13.653], [5.019, 9.703, 9.523], [6.872, 0.672, 14.304], [4.324, 0.111, 5.828], [2.386, 6.914, 6.049], [5.187, 4.408, 6.5], [7.48, 7.823, 7.935], [5.165, 8.96, 13.909], [4.714, 9.126, 6.373], [2.556, 3.998, 7.356], [6.025, 9.444, 12.586], [8.852, 6.299, 11.427], [6.636, 4.793, 12.566], [9.469, 1.839, 13.749], [6.7, 4.818, 6.878], [1.29, 4.928, 7.768], [6.101, 8.361, 15.046], [8.755, 9.739, 9.173], [6.47, 5.708, 22.569], [1.22, 8.462, 20.808], [2.772, 3.5, 16.979], [1.212, 5.735, 20.617], [3.153, 4.015, 12.437], [8.402, 2.013, 16.747], [8.258, 7.412, 16.933], [4.724, 8.464, 20.797], [4.723, 0.489, 20.612], [6.47, 0.458, 22.564], [1.292, 7.387, 16.949], [2.968, 5.71, 22.563], [9.973, 9.582, 21.106], [8.218, 1.745, 22.201], [2.891, 4.585, 18.846], [8.219, 6.994, 22.199], [1.312, 0.802, 18.45], [9.975, 1.854, 18.786], [9.953, 4.572, 18.978], [4.72, 1.747, 22.195], [4.719, 3.213, 20.806], [4.804, 0.631, 18.469], [6.422, 7.038, 18.623], [9.97, 8.147, 22.633], [4.675, 9.73, 17.092], [8.257, 0.652, 18.477], [6.468, 8.15, 22.62], [4.69, 5.875, 18.479], [4.72, 6.999, 22.19], [1.068, 4.658, 16.959], [6.468, 2.9, 22.63], [1.107, 2.168, 16.865], [1.216, 3.21, 20.805], [9.967, 5.705, 22.569], [8.226, 8.459, 20.808], [10.041, 8.542, 17.195], [9.965, 4.329, 21.099], [9.967, 2.898, 22.626], [2.945, 7.12, 18.916], [4.548, 7.234, 16.964], [8.214, 6.015, 18.464], [2.966, 4.33, 21.099], [1.337, 9.866, 17.139], [2.973, 8.149, 22.62], [2.969, 8.512, 17.478], [9.973, 0.457, 22.578], [9.961, 3.315, 17.381], [10.242, 9.159, 15.16], [2.967, 2.899, 22.626], [2.973, 9.582, 21.095], [8.226, 0.484, 20.621], [4.721, 5.734, 20.613], [9.979, 7.091, 18.72], [1.218, 1.746, 22.198], [2.974, 0.458, 22.562], [4.798, 4.311, 17.126], [8.205, 9.911, 16.843], [6.549, 9.8, 18.887], [6.569, 3.318, 17.284], [6.47, 4.331, 21.1], [8.216, 3.206, 20.806], [1.217, 6.996, 22.197], [9.903, 9.81, 18.881], [6.5, 1.862, 18.647], [8.217, 5.734, 20.617], [1.201, 6.001, 18.502], [6.521, 4.552, 18.965], [3.021, 9.907, 19.029], [1.215, 0.487, 20.617], [3.188, 1.855, 18.223], [6.476, 9.582, 21.095], [6.395, 8.421, 17.077], [2.342, 4.94, 10.908], [10.186, 6.765, 12.213], [4.43, 10.336, 14.458], [1.907, 9.233, 12.402], [3.226, 3.802, 15.063], [10.435, 8.521, 13.226], [8.95, 0.413, 15.137], [2.061, 0.234, 10.86], [8.22, 4.54, 17.004], [5.406, 1.777, 16.238]]}, "structure_after_r2SCAN": {"cell_angstrom": [10.5, 10.5, 28.0], "elements": "O O Si O O O O Si O O O Si O O O Si O Si Si O O O O O O O Si O Si Si O O O Si O O Si O Si O Si O O O O Si O O Si O Si O O O O Si O O Si O O Si Si O O Si Si O Si Si O O O O Hf O O O O O O O O O Hf Hf O Hf Hf O O Hf O Hf O O O Hf O Hf Hf O O O O O O Hf Hf O O O Hf Hf O O Hf O Hf O O Hf O O O Hf O O O O Hf Hf O Hf O O O Hf O O O O Hf Hf In O O O O In In In O O", "tags": "1000100110000110010010110010011010101111100110011111001110000100111100112212111222122212111221121121212122212211121212112222122111122211211121211111111111", "positions_angstrom": [[6.4, 9.016, 9.966], [10.329, 9.98, 5.592], [3.38, 1.358, 6.295], [6.757, 5.049, 8.489], [0.687, 9.497, 10.125], [6.169, 8.656, 5.792], [4.841, 9.188, 7.974], [5.514, 1.044, 14.536], [3.833, 9.277, 10.557], [3.032, 5.545, 5.367], [8.821, 7.913, 5.668], [7.364, 7.682, 6.335], [7.902, 3.769, 6.52], [8.435, 7.467, 10.404], [2.876, 1.979, 10.383], [0.332, 0.782, 6.41], [10.494, 8.426, 7.7], [4.103, 2.056, 9.315], [10.331, 9.633, 8.789], [9.469, 2.91, 8.516], [8.994, 4.962, 10.36], [4.723, 3.605, 9.116], [5.992, 4.82, 11.086], [7.327, 2.975, 9.863], [10.488, 4.592, 6.812], [1.016, 7.548, 5.401], [8.916, 3.395, 9.943], [3.54, 8.05, 6.029], [9.413, 3.357, 6.955], [3.262, 8.177, 11.769], [8.862, 9.507, 12.988], [0.295, 0.471, 8.014], [9.683, 2.596, 11.124], [10.304, 8.426, 6.07], [2.818, 6.861, 11.035], [1.853, 0.997, 5.975], [7.492, 10.27, 12.7], [4.253, 7.901, 13.014], [4.268, 3.622, 13.567], [7.771, 6.002, 12.511], [8.727, 2.189, 12.397], [9.912, 2.078, 6.088], [6.963, 6.157, 6.032], [7.731, 3.435, 12.735], [1.098, 4.688, 9.357], [3.625, 4.202, 6.133], [1.872, 6.428, 7.532], [4.989, 2.134, 13.447], [7.78, 8.479, 9.363], [5.15, 0.838, 9.665], [6.194, 4.107, 9.67], [7.776, 1.013, 11.736], [3.558, 1.579, 7.902], [3.666, 2.724, 5.443], [5.568, 4.661, 13.621], [5.062, 9.72, 9.498], [7.074, 0.554, 14.145], [4.324, 0.111, 5.828], [2.386, 6.914, 6.049], [5.187, 4.408, 6.5], [7.48, 7.823, 7.935], [5.389, 8.821, 13.747], [4.714, 9.126, 6.373], [2.556, 3.998, 7.356], [6.239, 9.327, 12.433], [8.908, 6.251, 11.355], [6.766, 4.726, 12.541], [9.644, 1.732, 13.62], [6.7, 4.818, 6.878], [1.29, 4.928, 7.768], [6.359, 8.194, 14.831], [8.761, 9.744, 9.159], [6.802, 5.456, 22.338], [1.552, 8.21, 20.578], [3.089, 3.24, 16.818], [1.544, 5.483, 20.386], [3.338, 3.947, 12.292], [8.71, 1.771, 16.532], [8.591, 7.167, 16.694], [5.056, 8.212, 20.566], [5.055, 0.237, 20.381], [6.802, 0.206, 22.334], [1.609, 7.147, 16.716], [3.3, 5.458, 22.332], [10.305, 9.33, 20.875], [8.55, 1.493, 21.971], [3.221, 4.343, 18.633], [8.551, 6.742, 21.968], [1.624, 0.542, 18.227], [10.281, 1.62, 18.566], [10.272, 4.338, 18.749], [5.052, 1.495, 21.965], [5.051, 2.961, 20.576], [5.119, 0.392, 18.262], [6.759, 6.803, 18.392], [10.302, 7.895, 22.403], [5.008, 9.512, 16.87], [8.564, 0.417, 18.273], [6.8, 7.898, 22.39], [5.02, 5.65, 18.251], [5.052, 6.747, 21.96], [1.39, 4.408, 16.762], [6.8, 2.647, 22.399], [1.426, 1.913, 16.663], [1.548, 2.958, 20.575], [10.299, 5.453, 22.338], [8.558, 8.207, 20.578], [10.37, 8.3, 16.977], [10.297, 4.077, 20.868], [10.299, 2.645, 22.396], [3.271, 6.877, 18.674], [4.886, 7.006, 16.739], [8.545, 5.772, 18.23], [3.298, 4.078, 20.868], [1.668, 9.627, 16.896], [3.305, 7.897, 22.389], [3.298, 8.272, 17.243], [10.305, 0.205, 22.347], [10.286, 3.074, 17.165], [10.487, 8.984, 14.97], [3.299, 2.646, 22.395], [3.305, 9.33, 20.864], [8.558, 0.231, 20.39], [5.053, 5.482, 20.382], [10.305, 6.857, 18.494], [1.55, 1.494, 21.967], [3.306, 0.206, 22.332], [5.109, 4.105, 16.894], [8.463, 9.679, 16.635], [6.869, 9.557, 18.672], [6.872, 3.102, 17.062], [6.802, 4.078, 20.87], [8.548, 2.954, 20.575], [1.549, 6.744, 21.967], [10.232, 9.577, 18.634], [6.812, 1.622, 18.404], [8.549, 5.481, 20.386], [1.524, 5.762, 18.28], [6.847, 4.313, 18.729], [3.341, 9.651, 18.793], [1.547, 0.235, 20.386], [3.497, 1.603, 18.048], [6.808, 9.33, 20.864], [6.728, 8.198, 16.864], [2.355, 4.912, 10.894], [10.32, 6.621, 12.049], [4.636, 10.19, 14.284], [2.036, 9.153, 12.348], [3.388, 3.577, 14.89], [10.601, 8.37, 13.046], [9.195, 0.24, 14.974], [2.091, 0.199, 10.86], [8.538, 4.297, 16.772], [5.607, 1.631, 16.035]]}, "run_times": ["melt and quench of 2 cells with the learned potential PET-MAD, 64 runs (154 atoms): 1,990 to 5,156 s each on 4 vCPUs (AMD EPYC, Intel Xeon).", "r²SCAN relaxation, 127 runs (154 atoms): 94 to 569 s each on 16 vCPUs (AMD EPYC, Intel Xeon).", "HSE06 single point, 4 runs (154 atoms): 332 to 412 s each on 16 vCPUs (AMD EPYC)."]}